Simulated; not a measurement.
{"formula": "C14H12O8S4", "space_group": "P-1", "property": "relaxed structure and formation energy", "method": {"name": "r²SCAN+rVV10", "program": "dft", "known_error": "On molecular and organic crystals with hydrogen in our tests, none with a Hubbard U, it put 14 formation energies 0.1 eV per atom below their measured enthalpies, and made volumes 5% too small, on average. Its competing phases and elements may have used any of our builds. Put on one zero, their energies agreed within 0.13 meV per atom in nine of ten, but about one magnetic run in fifty ended in another state."}, "notes": ["The hull is built from a list of measured and predicted phases of these elements, in the same method. Most of those were relaxed by a learned potential and then loosely by DFT, which in a few left the potential's cell as it was.", "The formation energy leaves out zero-point energy, which matters with so much hydrogen.", "The cohesive energy is relative to free atoms, and not to free molecules.", "An organic compound can lie far above the hull and still keep, since its bonds change only over high barriers.", "The groups are judged by their atoms' distances, and leave out bonds to metals.", "A label such as C1 counts that element's sites, in the structure's order.", "The formation energy is relative to graphite, H₂ molecules, O₂ molecules and orthorhombic S₈.", "Our list of phases has no other structure of this formula, so none was compared."], "caution": "Some of these results are doubtful; see the notes after them.", "values": {"formation_energy_eV_per_atom": -0.337, "energy_above_hull_meV_per_atom": 278, "cohesive_energy_eV_per_atom": 4.84, "band_gap_eV": 0.89, "gap_is_direct": false, "least_direct_gap_eV": 0.91, "density_g_per_cm3": 1.76, "volume_Å3_per_atom": 10.86, "magnetic_order": "none", "covalent_groups_of_non_metals_per_formula_unit": {"C14H12O8S4": 1}, "dimensions_of_bonding": 0, "is_polar": false, "nearest_neighbours_Å": {"C–H": 1.09, "C–O": 1.21, "C–C": 1.35, "C–S": 1.74}, "neighbours": {"C1 and C5": "2 C at 1.35 to 1.48 Å (126 to 127° apart) and 1 S at 1.74 Å", "C2 and C3": "2 O at 1.21 to 1.34 Å (125° apart) and 1 C at 1.48 Å", "C4 and C6": "3 H at 1.09 Å and 1 O at 1.44 to 1.45 Å", "C7": "1 C at 1.35 Å and 2 S at 1.75 and 1.76 Å", "H1, H2, H3, H4, H5 and H6": "1 C at 1.09 Å", "O1 and O4": "2 C at 1.33 to 1.45 Å (115 to 116° apart)", "O2 and O3": "1 C at 1.21 to 1.22 Å", "S1 and S2": "2 C at 1.74 to 1.76 Å (95° apart)"}, "lowest_mixture_of_other_formulas": [{"formula": "H2O", "space_group": "R-3", "share_of_atoms": 0.474, "formation_energy_eV_per_atom": -1.067, "structure_is_from": "the Materials Project"}, {"formula": "C", "share_of_atoms": 0.342}, {"formula": "S", "share_of_atoms": 0.105}, {"formula": "CO2", "space_group": "Pa-3", "share_of_atoms": 0.079, "formation_energy_eV_per_atom": -1.384, "structure_is_from": "the Materials Project"}], "energy_above_that_mixture_meV_per_atom": 278}, "measured": ["Measured at 100 K: a = 6.867 Å, b = 7.878 Å, c = 8.434 Å, α = 100.22°, β = 99.25° and γ = 99.33° (Katzsch and Weber, Acta Crystallographica E, 2012; COD 2235867). The relaxed volume is 5.0% smaller. In the measured cell, the relaxed fractional coordinates put every atom but H within 0.15 Å of its measured place, and every H within 0.42 Å. A measured place of H is often rough, above all where it was found with X-rays, which hardly see H and put it too near the atom that it is bonded to.", "Measured: volume 11.43 Å³/atom (100 K, diffraction)."], "structure": {"cell": {"a": 6.841, "b": 7.686, "c": 8.342, "alpha": 103.81, "beta": 98.08, "gamma": 99.48}, "sites": [["C", "2i", 0.0677, 0.2902, 0.0415], ["C", "2i", 0.11, 0.2824, 0.3464], ["C", "2i", 0.138, 0.8253, 0.0186], ["C", "2i", 0.1634, 0.7526, 0.5157], ["C", "2i", 0.1789, 0.3253, 0.1975], ["C", "2i", 0.4238, 0.905, 0.2358], ["C", "2i", 0.4215, 0.4543, 0.0245], ["H", "2i", 0.0784, 0.672, 0.3929], ["H", "2i", 0.1629, 0.8974, 0.5295], ["H", "2i", 0.3166, 0.7295, 0.5332], ["H", "2i", 0.4028, 0.0372, 0.3065], ["H", "2i", 0.4924, 0.8336, 0.3194], ["H", "2i", 0.4859, 0.0773, 0.8588], ["O", "2i", 0.0763, 0.693, 0.6459], ["O", "2i", 0.2106, 0.941, 0.956], ["O", "2i", 0.2172, 0.2364, 0.4513], ["O", "2i", 0.2274, 0.7905, 0.1575], ["S", "2i", 0.1885, 0.3562, 0.8894], ["S", "2i", 0.4331, 0.4258, 0.2284]], "relaxed_in": "r²SCAN+rVV10", "before_relaxation": {"source": "a measured one from the Crystallography Open Database", "space_group": "P-1", "cell": {"a": 6.867, "b": 7.878, "c": 8.434, "alpha": 100.22, "beta": 99.25, "gamma": 99.33}, "sites": [["C", "2i", 0.0751, 0.2882, 0.0454], ["C", "2i", 0.1168, 0.275, 0.347], ["C", "2i", 0.1288, 0.8255, 0.0095], ["C", "2i", 0.1552, 0.7573, 0.5165], ["C", "2i", 0.1839, 0.324, 0.1986], ["C", "2i", 0.42, 0.901, 0.2184], ["C", "2i", 0.4221, 0.4575, 0.0257], ["H", "2i", 0.079, 0.6946, 0.4108], ["H", "2i", 0.1548, 0.8805, 0.5272], ["H", "2i", 0.2911, 0.7391, 0.527], ["H", "2i", 0.4061, 0.0194, 0.2584], ["H", "2i", 0.484, 0.856, 0.3075], ["H", "2i", 0.4994, 0.1004, 0.8647], ["O", "2i", 0.0654, 0.6931, 0.6442], ["O", "2i", 0.1963, 0.9362, 0.9408], ["O", "2i", 0.2209, 0.2197, 0.4464], ["O", "2i", 0.222, 0.7916, 0.1488], ["S", "2i", 0.1902, 0.362, 0.8934], ["S", "2i", 0.4341, 0.4328, 0.2307]]}}, "notes_on_the_results": {"notes": ["DFT reaches this structure both by itself and after a learned potential has taken the relaxation's first steps. No distortion of lower symmetry was looked for, except any that an order of spins or orbitals brings, so the crystal may be unstable against one.", "Its volume ends 5% smaller than in the measured structure from which it began. The calculation leaves out thermal and zero-point expansion.", "The strongest bonds, judged by their lengths, form separate C₁₄H₁₂O₈S₄ groups, and the shortest contact between those is H–O at 2.34 Å. Between atoms other than H it is C–O at 2.97 Å.", "No moments survive from a start with parallel spins.", "The band gap is indirect, from the zone-boundary point k = (0.5, 0, 0) to the zone-boundary point k = (0.5, 0, −0.5). The least direct gap lies at the zone-boundary point k = (0.5, 0, 0). Here k is in the reciprocal axes of the conventional cell.", "In our tests on crystals of molecules, so narrow a gap in r²SCAN+rVV10 was typically 25 to 40% narrower than HSE06's, which may itself be too narrow."]}, "run_times": {"relaxation_and_ground_state": ["The learned potential PET-MAD, first guess at the structure, which DFT may not use (38 atoms): 23 s on 4 vCPUs (AMD EPYC).", "r²SCAN+rVV10 single point, 2 runs (38 atoms, spin-polarised): 11 s (24 k-points) and 11 s (30 k-points) on 16 vCPUs (AMD EPYC).", "r²SCAN+rVV10 relaxation, 4 runs (38 atoms): from 14 s (48 k-points, 2 steps) to 40 s (48 k-points, 16 steps) on 16 vCPUs, summing to 98 s.", "r²SCAN+rVV10 single point with band energies, 3 runs (38 atoms, 60 k-points): from 11 s (bands at 30 k-points) to 20 s (bands at 191 k-points) on 16 vCPUs, summing to 44 s.", "Together these used 45 vCPU-minutes."]}}